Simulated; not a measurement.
{"formula": "Mg14ZnFeO16", "space_group": "P4/mmm", "property": "electric field gradients and quadrupole couplings", "method": {"name": "r²SCAN+U (U = 2.5 eV on Fe)", "program": "dft", "known_error": "In our tests on 74 crystals, none a known magnet or with a U, 83 quadrupole couplings lay typically 10% from the measured ones, but small ones can be far off, and in four salts with nearly degenerate d orbitals Fe's Mössbauer splittings were mostly 1.6 to 3 times too large."}, "notes": ["The gradients are for atoms at rest. Vzz is the tensor's principal value of largest size. A coupling is the size of eQVzz/h, for the isotope's tabulated quadrupole moment Q (Stone, IAEA, INDC(NDS)-0833, 2021). A site's number counts its element's sites in the structure's order.", "The gradients are those of the magnetic state, whose order, uneven filling of the orbitals or slight distortion can give a site a gradient or an asymmetry that the structure's symmetry forbids. Where it makes a site's atoms differ, the largest is given. An NQR line leaves out the hyperfine field of that order, which would split it.", "The remaining notes are on the crystal's structure and ground state.", "In our tests on oxides, the gap in r²SCAN with a U missed measured ones by 0.5 eV on average, and was about as often too wide as too narrow.", "r²SCAN+U can choose the wrong magnetic order, or give one to a crystal that really has none."], "caution": "Some of these results are doubtful; see the notes after them.", "values": {"sites": {"Mg1": {"Vzz_1e21_V_per_m2": -0.43, "asymmetry": 0.11, "isotope": "25Mg", "quadrupole_coupling_size_MHz": 2.07, "highest_NQR_line_MHz": 0.619}, "Mg2": {"Vzz_1e21_V_per_m2": 0.21, "asymmetry": 0.39, "isotope": "25Mg", "quadrupole_coupling_size_MHz": 1.03, "highest_NQR_line_MHz": 0.301}, "Mg3": {"Vzz_1e21_V_per_m2": -0.157, "asymmetry": 0.18, "isotope": "25Mg", "quadrupole_coupling_size_MHz": 0.755, "highest_NQR_line_MHz": 0.225}, "Mg4": {"Vzz_1e21_V_per_m2": 0.165, "asymmetry": 0.74, "isotope": "25Mg", "quadrupole_coupling_size_MHz": 0.795, "highest_NQR_line_MHz": 0.219}, "Zn": {"Vzz_1e21_V_per_m2": -0.38, "asymmetry": 0.0, "Vzz_axis": "along c (towards a neighbouring O)", "isotope": "67Zn", "quadrupole_coupling_size_MHz": 1.12, "highest_NQR_line_MHz": 0.335}, "Fe": {"Vzz_1e21_V_per_m2": 18.9, "asymmetry": 0.0}, "O1": {"Vzz_1e21_V_per_m2": 3.59, "asymmetry": 0.0, "isotope": "17O", "quadrupole_coupling_size_MHz": 2.23, "highest_NQR_line_MHz": 0.668}, "O2": {"Vzz_1e21_V_per_m2": 2.56, "asymmetry": 0.0, "isotope": "17O", "quadrupole_coupling_size_MHz": 1.59, "highest_NQR_line_MHz": 0.476}, "O3": {"Vzz_1e21_V_per_m2": 0.28, "asymmetry": 0.83, "isotope": "17O", "quadrupole_coupling_size_MHz": 0.173, "highest_NQR_line_MHz": 0.047}, "O4": {"Vzz_1e21_V_per_m2": 0.162, "asymmetry": 0.64, "isotope": "17O", "quadrupole_coupling_size_MHz": 0.1, "highest_NQR_line_MHz": 0.028}, "O5": {"Vzz_1e21_V_per_m2": 1.64, "asymmetry": 0.04, "isotope": "17O", "quadrupole_coupling_size_MHz": 1.01, "highest_NQR_line_MHz": 0.304}, "O6": {"Vzz_1e21_V_per_m2": 1.06, "asymmetry": 0.79, "isotope": "17O", "quadrupole_coupling_size_MHz": 0.654, "highest_NQR_line_MHz": 0.179}}}, "structure": {"cell": {"a": 8.453, "c": 4.204}, "sites": [["Mg", "2e", 0, 0.5, 0.5], ["Mg", "4k", 0.25, 0.25, 0.5], ["Mg", "4l", 0.2496, 0, 0], ["Mg", "4n", 0.2472, 0.5, 0], ["Zn", "1b", 0, 0, 0.5], ["Fe", "1d", 0.5, 0.5, 0.5], ["O", "1a", 0, 0, 0], ["O", "1c", 0.5, 0.5, 0], ["O", "2f", 0, 0.5, 0], ["O", "4j", 0.2502, 0.2502, 0], ["O", "4m", 0.2523, 0, 0.5], ["O", "4o", 0.244, 0.5, 0.5]], "relaxed_in": "r²SCAN+U (U = 2.5 eV on Fe)", "starting_structure": "a calculated one from the Materials Project"}, "ground_state": {"method": "r²SCAN+U", "program": "dft", "energy_above_hull_meV_per_atom": 10, "magnetic_order": "antiferromagnetic"}, "notes_on_the_results": {"notes": ["Where the asymmetry is near 1, Vzz's sign and axis say little.", "The remaining notes are on the crystal's structure and ground state.", "The lowest calculated mixture of competing phases rests on the fitted energy of Fe, with which that metal's compounds are usually off by 0.1 eV for each of its atoms, and seldom by over 0.3. Alloys and other metal-rich compounds of Fe are left out in r²SCAN+U, and one of them might lower the mixture.", "The electrons with a U may settle in several states, and this is the lowest that a search found in this cell."]}, "run_times": {"this_property": ["r²SCAN+U single point with electric field gradients (64 atoms, 5×5×5 k-mesh, spin-polarised): 39 s on 16 vCPUs (AMD EPYC)."]}}